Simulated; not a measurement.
{"formula": "Rh2CuBi", "space_group": "Fm-3m", "property": "optical response and colour of a metal", "method": {"name": "r²SCAN", "program": "dft", "known_error": "In our tests on 21 metals, its reflectance near 633 nm missed the measured one by 4 percentage points in the median, but by 19 to 28 in copper, TiN and AuAl₂, and in an earlier test by 38 in VN."}, "notes": ["The spectrum is that of independent particles, without local fields or spin–orbit coupling. The free electrons' damping isn't calculated, but taken as 0.1 eV. The transitions between bands are smeared by 0.1 eV, and their lifetimes, which would smooth peaks and dips, are left out.", "A reflectance is a flat surface's at normal incidence, and the colour is that of its mirror reflection in daylight. They and ε are means over polarisations. The film is free-standing and has that mean ε, and the sunlight is AM1.5G. The sphere is far smaller than the wavelength, and a value for a range is a mean over photon energy. The dip is the lowest clear local minimum from 390 to 750 nm, and its place is only rough.", "r²SCAN puts the filled d bands of Cu too high, so any transitions from them begin too low, in a true metal by some tenths of an eV. These are the figures of the magnetic order that is given, and can change much with that order. The plasma energy and colour can be far off if the moments are false.", "The lowest plasmon is taken as the first energy at which ε₁ rises through zero with an ε₂ under 2, or under 5 if that zero is sharp. The strongest peak of energy loss can lie far higher. Over 8 eV ε₁ often grazes zero, so the plasmon can be many eV wide, and another zero could have counted. Its energy hasn't been tested against measurement."], "caution": "The crystal's structure or ground state is in some doubt; see the notes after the results.", "values": {"unscreened_plasma_energy_of_free_electrons_eV": 4.79, "lowest_plasmon_eV": 13.04, "interband_onset_eV": null, "reflectance_percent": {"450 nm": 45, "550 nm": 47, "633 nm": 52, "650 nm": 54}, "permittivity_at_633_nm": {"ε1": -2.0, "ε2": 15}, "dip_in_reflectance": {"wavelength_nm": 480, "reflectance_percent": 43}, "interband_ε2": {"0.5 eV": 20, "0.75 eV": 30, "1 eV": 29, "1.25 eV": 29, "1.5 eV": 25, "2 eV": 14, "3 eV": 15, "5 eV": 9.9}, "plasmonic_quality_−ε1/ε2_at_633_nm": 0.14, "colour_CIELAB": {"L*": 74, "a*": 4, "b*": 3, "C*": 5}, "sunlight_absorbed_by_an_opaque_piece_percent": 44, "daylight_through_a_10_nm_film_percent": 31, "absorption_of_a_small_sphere_in_water_um2_per_um3": {"400 to 700 nm": 16, "700 to 1350 nm": 5.5}, "mean_interband_ε2_from_800_to_2500_nm": 28}, "structure": {"cell": {"a": 6.304}, "sites": [["Rh", "8c", 0.25, 0.25, 0.25], ["Cu", "4a", 0, 0, 0], ["Bi", "4b", 0.5, 0.5, 0.5]], "relaxed_in": "r²SCAN", "starting_structure": "a calculated one from the Alexandria database"}, "ground_state": {"method": "r²SCAN", "program": "dft", "energy_above_hull_meV_per_atom": 102, "magnetic_order": "ferromagnetic", "kind_of_order_is_decided_in_this_method": false}, "notes_on_the_results": {"notes": ["The mean ε₁ first rises through zero at 2.11 eV, but with an ε₂ of 14 that is too damped to count as a plasmon. The lowest zero that is sharp, or has little loss, is the plasmon at 13.04 eV.", "Up to 8 eV, the mean ε₂ of the transitions between bands has local peaks of 31 at 1.1 eV, 12 at 4.8 eV and 9.1 at 6.4 eV. It is already over 1 at 0.3 eV, the lowest energy that is looked at, so no onset is given. A clear window, in which it stays under 1 just above the plasmon, is looked for only where the plasmon lies under 5 eV.", "Between 0.5 and 5 eV, a small sphere of it in water absorbs with its most prominent peak at 3.84 eV, where its cross-section for each volume is 46 μm² per μm³ and ε is 0.01 + 7.2i. The sphere's plasmon needs ε₁ near −3.5 and a small ε₂.", "The remaining notes are on the crystal's structure and ground state.", "The magnetic order is undecided, since the lowest states are too close to rank with confidence. DFT often gives a metal weak moments that the real one lacks, so this one's may not be real."]}, "run_times": {"this_property": ["r²SCAN single point with independent-particle optics (4 atoms, 15×15×15 k-mesh, 66 bands, k·p interpolation between the k-points, spin-polarised): 51 s on 4 vCPUs (AMD EPYC)."]}}